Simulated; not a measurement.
{"formula": "Lu2CdS4", "space_group": "Fd-3m", "property": "relaxed structure and formation energy", "method": {"name": "r²SCAN", "program": "dft", "known_error": "On compounds other than oxides and halides in our tests, it missed measured formation enthalpies by 0.06 eV per atom and volumes by 1.6% on average. Its competing phases and elements may have used one too. Put on one zero, their energies agreed within 0.13 meV per atom in nine of ten, but about one magnetic run in fifty ended in another state."}, "notes": ["A learned potential took the relaxation's first steps, and DFT finished it. No distortion of lower symmetry was looked for, except any that an order of spins or orbitals brings, so the crystal may be unstable against one.", "The hull is built from a list of measured and predicted phases of these elements, in the same method. Most of those were relaxed by a learned potential and then loosely by DFT, which in a few left the potential's cell as it was.", "The formation energy is relative to hcp Lu (ferromagnetic in r²SCAN, unlike the real metal; the moments lower that metal by about 25 meV per Lu atom), hcp Cd and orthorhombic S₈.", "The gap in r²SCAN is typically 20 to 30% too narrow, by our tests."], "caution": "Some of these results are doubtful; see the notes after them.", "values": {"formation_energy_eV_per_atom": -1.915, "energy_above_hull_meV_per_atom": 0, "cohesive_energy_eV_per_atom": 4.99, "band_gap_eV": 1.56, "gap_is_direct": true, "least_direct_gap_eV": 1.56, "density_g_per_cm3": 5.8, "volume_Å3_per_atom": 24.16, "magnetic_order": "none", "dimensions_of_bonding": 3, "is_polar": false, "nearest_neighbours_Å": {"Cd–S": 2.55, "Lu–S": 2.68}, "neighbours": {"Lu": "6 S at 2.68 Å [LuS₆ octahedron, angles 86 to 94°]", "Cd": "4 S at 2.55 Å [CdS₄ tetrahedron]", "S": "1 Cd at 2.55 Å and 3 Lu at 2.68 Å"}, "shortest_distances_of_other_pairs_Å": {"Lu–Lu": 3.91}, "lowest_mixture_of_other_formulas": [{"formula": "Lu2S3", "space_group": "Fddd", "share_of_atoms": 0.714, "formation_energy_eV_per_atom": -2.325, "structure_is_by_analogy": true}, {"formula": "CdS", "space_group": "P6_3mc", "share_of_atoms": 0.286, "formation_energy_eV_per_atom": -0.81, "structure_is_from": "the Materials Project"}], "energy_above_that_mixture_meV_per_atom": -23}, "measured": ["Measured at an unlisted temperature: a = 10.945 Å (Journal of Science of the Hiroshima University, Series A: Mathematics, Physics, Chemistry 36, 67, 1972; COD 1537166). The relaxed volume is 3.2% larger. In the measured cell, the relaxed fractional coordinates put every atom within 0.10 Å of its measured place. One Cd atom's 4 nearest S in the measured crystal lie at a mean of 2.43 Å, and in the relaxed one the same atoms lie at a mean of 2.55 Å. Either the calculation or the measurement may be at fault, since published coordinates are often much less sure than the cell.", "Measured: band gap 2.5 eV (powder, 300 K, optical).", "Measured: density 5.85 g/cm³ (spinel).", "Measured: volume 23.41 Å³/atom (diffraction)."], "structure": {"origin_choice": 2, "cell": {"a": 11.061}, "sites": [["Lu", "16c", 0, 0, 0], ["Cd", "8b", 0.375, 0.375, 0.375], ["S", "32e", 0.2418, 0.2418, 0.2418]], "relaxed_in": "r²SCAN", "before_relaxation": {"source": "a measured one from the Crystallography Open Database", "space_group": "Fd-3m", "origin_choice": 2, "cell": {"a": 10.945}, "sites": [["Lu", "16c", 0, 0, 0], ["Cd", "8b", 0.375, 0.375, 0.375], ["S", "32e", 0.247, 0.247, 0.247]]}}, "notes_on_the_results": {"notes": ["Through its 6 S, Lu shares edges with 6 Lu, and corners with 6 Cd. Through its 4 S, Cd shares corners with 12 Lu.", "Learned potentials relaxed some other structures of this formula and put them higher, and DFT didn't calculate them, so one may still be lower. The nearest is in space group Pnma, and is estimated to lie about 50 meV per atom higher.", "The relaxed crystal is itself among the listed phases, one from the Materials Project, and the Materials Project or the COD lists a sample in its space group.", "No moments survive from a start with parallel spins.", "The band gap is direct, at Γ."]}, "run_times": {"relaxation_and_ground_state": ["r²SCAN single point, 2 runs (14 atoms): 13 s (3×3×3 k-mesh, spin-polarised) and 20 s (5×5×5 k-mesh) on 4 vCPUs.", "r²SCAN relaxation (14 atoms, 3×3×3 k-mesh, 5 steps): 11 s on 4 vCPUs (Intel Xeon).", "r²SCAN single point with band energies, 2 runs (14 atoms, 3×3×3 k-mesh): 7 s (bands at 2 k-points) and 12 s (bands at 20 k-points) on 4 vCPUs (AMD EPYC).", "Together these used 4.2 vCPU-minutes."]}}